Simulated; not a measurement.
{"formula": "Sr4Au9Ga13", "space_group": "P-6m2", "property": "relaxed structure and formation energy", "method": {"name": "r²SCAN", "program": "our DFT code", "known_error": "On alloys and other crystals with few anions or none in our tests, it missed measured formation enthalpies by 0.05 eV per atom and volumes by 1.5% on average. Its competing phases and elements may have used any of our builds. Put on one zero, their energies agreed within 0.13 meV per atom in nine of ten, but about one magnetic run in fifty ended in another state."}, "notes": ["A learned potential took the relaxation's first steps, and DFT finished it. No distortion of lower symmetry was looked for, except any that an order of spins or orbitals brings, so the crystal may be unstable against one.", "The values with spin–orbit coupling rest on a further run, with no atom moved. All the others leave it out. In our tests on six compounds, our DFT code and VASP differed by 0.01 eV per atom on average in the coupling's effect on the formation energy.", "The hull is built from a list of measured and predicted phases of these elements, in the same method. Most of those were relaxed by a learned potential and then loosely by DFT, which in a few left the potential's cell as it was.", "In our tests the cohesive energies of 22 transition metals missed by 0.4 eV per atom on average, and a compound carries its elements' errors in proportion.", "The states at the Fermi level are averaged over about 0.1 eV.", "A label such as Sr1 counts that element's sites, in the structure's order.", "The formation energy is relative to fcc Sr (ferromagnetic in r²SCAN, unlike the real metal; the moments lower that metal by about 8 meV per Sr atom), fcc Au and α-Ga.", "Our list of phases has no other structure of this formula, so none was compared."], "structure": {"cell": {"a": 11.887, "c": 4.316}, "sites": [["Sr", "1a", 0, 0, 0], ["Sr", "3k", 0.462, 0.538, 0.5], ["Au", "3j", 0.2098, 0.7902, 0], ["Au", "3j", 0.5808, 0.4192, 0], ["Au", "3k", 0.8749, 0.1251, 0.5], ["Ga", "1c", "1/3", "2/3", 0], ["Ga", "3k", 0.1329, 0.8671, 0.5], ["Ga", "3k", 0.7463, 0.2537, 0.5], ["Ga", "6l", 0.323, 0.0435, 0]], "relaxed_in": "r²SCAN", "before_relaxation": {"source": "a guess, made by putting other elements into another crystal's structure, and relaxing or resizing it with learned potentials", "space_group": "P-6m2", "cell": {"a": 11.816, "c": 4.362}, "sites": [["Sr", "1a", 0, 0, 0], ["Sr", "3k", 0.4634, 0.5366, 0.5], ["Au", "3j", 0.2101, 0.7899, 0], ["Au", "3j", 0.583, 0.417, 0], ["Au", "3k", 0.8735, 0.1265, 0.5], ["Ga", "1c", "1/3", "2/3", 0], ["Ga", "3k", 0.1338, 0.8662, 0.5], ["Ga", "3k", 0.7461, 0.2539, 0.5], ["Ga", "6l", 0.3235, 0.0434, 0]]}}, "values": {"formation_energy_eV_per_atom": -0.529, "energy_above_hull_meV_per_atom": 6, "cohesive_energy_eV_per_atom": 3.41, "band_gap_eV": 0.0, "states_at_fermi_level_per_eV_per_atom": 0.36, "unenhanced_sommerfeld_coefficient_mJ_per_K2_per_mol_of_atoms": 0.84, "density_g_per_cm3": 9.53, "volume_Å3_per_atom": 20.31, "magnetic_order": "none", "formation_energy_with_spin_orbit_eV_per_atom": -0.548, "band_gap_with_spin_orbit_eV": 0.0, "states_at_fermi_level_with_spin_orbit_per_eV_per_atom": 0.35, "dimensions_of_bonding": 3, "is_polar": false, "nearest_neighbours_Å": {"Au–Ga": 2.54, "Sr–Au": 3.26}, "neighbours": {"Sr1": "6 Au at 3.36 Å and 12 Ga (6 at 3.49 and 6 at 3.61 Å)", "Sr2": "6 Au (2 at 3.26 and 4 at 3.38 Å) and 10 Ga at 3.42 to 3.68 Å", "Au1": "5 Ga (1 at 2.54, 2 at 2.61 and 2 at 2.68 Å) and 4 Sr at 3.38 Å", "Au2": "6 Ga (2 at 2.66 and 4 at 2.75 Å), 2 Au at 3.06 Å and 2 Sr at 3.26 Å", "Au3": "7 Ga (1 at 2.65, 2 at 2.66 and 4 at 2.68 Å) and 2 Sr at 3.36 Å", "Ga1": "3 Au at 2.54 Å and 6 Sr at 3.42 Å", "Ga2": "4 Au (2 at 2.66 and 2 at 2.68 Å), 4 Ga at 3.07 Å and 4 Sr (2 at 3.49 and 2 at 3.62 Å) [distorted cuboctahedron]", "Ga3": "5 Au (1 at 2.65 and 4 at 2.75 Å), 6 Ga (2 at 2.84 and 4 at 3.20 Å) and 2 Sr at 3.68 Å", "Ga4": "4 Au (1 at 2.61, 1 at 2.66 and 2 at 2.68 Å), 5 Ga (1 at 2.80, 2 at 3.07 and 2 at 3.20 Å) and 3 Sr (2 at 3.43 and 1 at 3.61 Å)"}, "lowest_mixture_of_other_formulas": [{"formula": "SrAu2Ga2", "space_group": "P4/nmm", "share_of_atoms": 0.577, "formation_energy_eV_per_atom": -0.64, "structure_is_from": "the Materials Project"}, {"formula": "AuGa2", "space_group": "Fm-3m", "share_of_atoms": 0.231, "formation_energy_eV_per_atom": -0.225, "structure_is_from": "the Materials Project"}, {"formula": "SrAuGa3", "space_group": "Cmcm", "share_of_atoms": 0.192, "formation_energy_eV_per_atom": -0.593, "structure_is_by_analogy": true}], "energy_above_that_mixture_meV_per_atom": 6}, "notes_on_the_results": {"notes": ["The relaxed crystal is itself among the listed phases, one built by analogy with a form of Sr₄Au₉In₁₃.", "No lower state came from starting with parallel spins."]}, "run_times": {"relaxation_and_ground_state": ["The learned potential PET-MAD, first guess at the structure, which DFT may not use (26 atoms): 13 s on 4 vCPUs (AMD EPYC).", "Our DFT code, r²SCAN single point, 2 runs (26 atoms): 42 s (24 k-points, spin-polarised) and 47 s (72 k-points, light settings) on 4 vCPUs (Intel Xeon).", "Our DFT code, r²SCAN single point, 3 runs (26 atoms): from 21 s (72 k-points, spin-polarised, light settings) to 88 s (300 k-points) on 16 vCPUs (Intel Xeon), summing to 2.4 min.", "Our DFT code, r²SCAN relaxation (26 atoms, 144 k-points, 5 steps): 73 s on 16 vCPUs (Intel Xeon).", "Our DFT code, r²SCAN single point with band energies (26 atoms, 144 k-points, bands at 68 k-points): 1.8 min on 16 vCPUs (Intel Xeon).", "Our DFT code, r²SCAN single point with density of states (26 atoms, 63 k-points, 504-point k-mesh for the density of states): 32 s on 16 vCPUs (Intel Xeon).", "Our DFT code, r²SCAN+SOC single point with density of states (26 atoms, 63 k-points, 504-point k-mesh for the density of states): 3.1 min on 16 vCPUs (Intel Xeon).", "Together these used 2.5 vCPU-hours."]}}